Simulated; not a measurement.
{"formula": "TiNiCuGa", "space_group": "F-43m", "property": "optical response and colour of a metal", "method": {"name": "r²SCAN", "program": "dft", "known_error": "In our tests on 21 metals, its reflectance near 633 nm missed the measured one by 4 percentage points in the median, but by 19 to 28 in copper, TiN and AuAl₂, and in an earlier test by 38 in VN."}, "notes": ["The spectrum is that of independent particles, without local fields or spin–orbit coupling. The free electrons' damping isn't calculated, but taken as 0.1 eV. The transitions between bands are smeared by 0.1 eV, and their lifetimes, which would smooth peaks and dips, are left out.", "A reflectance is a flat surface's at normal incidence, and the colour is that of its mirror reflection in daylight. They and ε are means over polarisations. The film is free-standing and has that mean ε, and the sunlight is AM1.5G. The sphere is far smaller than the wavelength, and a value for a range is a mean over photon energy. The dip is the lowest clear local minimum from 390 to 750 nm, and its place is only rough.", "r²SCAN puts the filled d bands of Cu too high, so any transitions from them begin too low, in a true metal by some tenths of an eV.", "The lowest plasmon is taken as the first energy at which ε₁ rises through zero with an ε₂ under 2, or under 5 if that zero is sharp. The strongest peak of energy loss can lie far higher. Over 8 eV ε₁ often grazes zero, so the plasmon can be many eV wide, and another zero could have counted. Its energy hasn't been tested against measurement."], "structure": {"cell": {"a": 5.891}, "sites": [["Ti", "4a", 0, 0, 0], ["Ni", "4c", 0.25, 0.25, 0.25], ["Cu", "4d", 0.75, 0.75, 0.75], ["Ga", "4b", 0.5, 0.5, 0.5]], "relaxed_in": "r²SCAN", "starting_structure": "a calculated one from the Open Quantum Materials Database"}, "values": {"unscreened_plasma_energy_of_free_electrons_eV": 3.23, "lowest_plasmon_eV": 15.5, "interband_onset_eV": 0.41, "reflectance_percent": {"450 nm": 43, "550 nm": 43, "633 nm": 41, "650 nm": 42}, "permittivity_at_633_nm": {"ε1": 6.5, "ε2": 13}, "dip_in_reflectance": {"wavelength_nm": 620, "reflectance_percent": 41}, "interband_ε2": {"0.5 eV": 7.6, "0.75 eV": 38, "1 eV": 43, "1.25 eV": 32, "1.5 eV": 22, "2 eV": 13, "3 eV": 13, "5 eV": 8.9}, "colour_CIELAB": {"L*": 72, "a*": -2, "b*": -1, "C*": 2}, "sunlight_absorbed_by_an_opaque_piece_percent": 49, "daylight_through_a_10_nm_film_percent": 29, "absorption_of_a_small_sphere_in_water_um2_per_um3": {"400 to 700 nm": 11, "700 to 1350 nm": 5.7}, "mean_interband_ε2_from_800_to_2500_nm": 32}, "ground_state": {"method": "r²SCAN", "program": "dft", "energy_above_hull_meV_per_atom": 6, "magnetic_order": "none"}, "notes_on_the_results": {"notes": ["The mean ε₁ first rises through zero at 0.44 eV, but with an ε₂ of 14 that is too damped to count as a plasmon. The lowest zero that is sharp, or has little loss, is the plasmon at 15.50 eV.", "Up to 8 eV, the mean ε₂ of the transitions between bands has local peaks of 43 at 1.0 eV, 27 at 3.6 eV, 11 at 5.6 eV and 7.5 at 7.5 eV. It first reaches 1 at 0.41 eV. A clear window, in which it stays under 1 just above the plasmon, is looked for only where the plasmon lies under 5 eV.", "Between 0.5 and 5 eV, a small sphere of it in water absorbs with its most prominent peak at 2.76 eV, where its cross-section for each volume is 15 μm² per μm³ and ε is 5.8 + 14i. By 5 eV that cross-section has risen further, to 60. The sphere's plasmon needs ε₁ near −3.5 and a small ε₂."]}, "run_times": {"this_property": ["r²SCAN single point with independent-particle optics (4 atoms, 11×11×11 k-mesh, 59 bands, k·p interpolation between the k-points): 29 s on 4 vCPUs (AMD EPYC)."]}}